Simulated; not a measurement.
{"film": "amorphous In–Ga–Zn oxide (In:Ga:Zn = 3:1:2)", "defect": "an added O₂ molecule", "series": "O₂ molecules in amorphous In–Ga–Zn oxide (In:Ga:Zn = 3:1:2), from site to site", "method": "Plane-wave PAW DFT in our DFT code, at the one k-point (¼, ¼, ¼) and at the film's own fixed lattice. r²SCAN found the structures, with the middle of a smooth cutoff at 330 eV in the searches and then at 540 eV. HSE06, DD-PBE0 and HISS are single points at those structures, at 510 eV. DD-PBE0 has 1/ε∞ = 0.26 of exact exchange, by the film's calculated ε∞, and HISS is a double range-separated hybrid. An even number of electrons was relaxed without spin, and then tested for a lower magnetic state in r²SCAN, but not in the hybrids. \"HSE06, relaxed\" is no single point, but has each structure converged again in HSE06. At each charge DFT relaxed starting structures about the site. Where a first round of those gave a form of the wanted sort, with an even number of electrons, a learned potential proposed more. The lowest form of that sort was taken, which needn't be the lowest in the cell. Where hops were searched, it then settled, step by step, into any lower minimum that it reaches with its charge kept, either over less than 0.2 eV or, if that minimum is no hop away, by a way no higher than its lowest hop. The film wasn't annealed about it. The two added O stay bonded: as a molecule at 0, a superoxide at −1 and a peroxide at −2. Unlike other even forms, the molecule was relaxed with spin, as a triplet, and has to keep at least 1.4 of its spin of 2 on its own atoms. Two separate added O may lie lower, and so may the charge −4, as two oxide ions. The first starts lay within about 3.5 Å of the chosen O, and were followed wherever they relaxed to. No dispersion correction was added, which would lower a molecule's energy in the film. Its turning and rattling are treated as harmonic vibrations, which is crude in a wide void. A formation energy has the Fermi level at the same method's conduction edge, counts O from ½O₂ at rest, and has Kumagai and Oba's correction for a charge's images. A level (q/q′) is the Fermi level at which those charges' lowest forms tie. Unless they say otherwise, levels are counted from the same method's conduction edge in the perfect cell, with its atoms at rest, so a positive one is in the band. The valence edge is that cell's highest filled level, and a level under it means that the holes would rather be in the band. Two charges' forms may lie at different places, and what is calculated from both then includes the energy of that move. The edges are from a 2×2×2 mesh through Γ. Electrons that spread over more than a quarter of the atoms are the band's, and give no value. Atoms' charges and spins, lengths and harmonic wavenumbers are r²SCAN's, the last with all but the defect's own atoms held. A free energy adds the ideal gases, those atoms' modes and an O₂'s spin states, less the chosen O's three modes for each O of the film that those atoms include or replace, and no other change in the film's vibrations or edges. To see whether the glass itself had relaxed, each of r²SCAN's forms was undone and relaxed, which can miss a gain. A form one hop away wasn't, and may include one. It's the end of a hop that was recorded, and others may end lower. In, Ga and Zn count as bonded to O, F or N within 2.65, 2.35 and 2.5 Å, and to Cl within 0.35 more. Two anions are bonded within 2.1 Å, or 2.3 with Cl. A metal's count of O leaves out an added O₂. Its bond to O is broken or made if it passes that length by 0.15 Å on both sides. Coordinates are in Å from the middle of the defect's anions, or from the O that has most of a lone hole, as are a form's distances to the chosen site and to other forms. The film's change leaves out any atom that is added or taken out, with its bonds.", "film's_making": "The film is modelled by 7 cubic, periodic and stoichiometric cells of 168 atoms, with no surface and no hydrogen of their own. A learned potential cooled each from a melt, at 10 K/ps from 1,900 to 700 K, at no pressure. 1 more of this film's cells was dropped for beginning to crystallise. r²SCAN relaxed the cells to zero pressure, though a cube keeps a shear stress of about 1 GPa, and aged them: it put a vacancy (neutral, and +2) or a proton at each O, or a hydride beside each metal atom, relaxed, undid that and relaxed again, and kept any form that was over 0.04 eV lower with no O–O or metal–metal bond. A wider search can still find lower ones. A sputtered or ALD film isn't made so, and its structure may differ.", "known_errors": "At 30 sites of ten such defects in three compositions, r²SCAN's search was repeated with up to twice the starts and other random shakes. Of their 55 forms, 51 kept their energy within 0.05 eV. The other four differed by 0.3 to 0.5 eV (20 to 35% of r²SCAN's mean gap), two each way, so a search can miss a lower form. In cells four times as large, relaxed again in r²SCAN at the lower cutoff and with no new search, 55 formation energies moved by 0.13 eV, and 39 levels by 0.12 (root mean squares; both about 9% of that gap). Those of charged added O, of two holes and of two trapped electrons moved by up to 0.5. At the same structures, 16 r²SCAN levels differed in VASP by 0.04 eV, and 47 formation energies by 0.08 (root mean squares; 3 and 6% of that gap). From each method's conduction edge, 27 two-electron levels of added O, and of N, F or Cl in an O's place, lay on average 0.60 eV higher in r²SCAN than in the RPA with G₀W₀'s edge, and 0.42 higher in HSE06 (20 and 14% of G₀W₀'s gap). DD-PBE0's and HISS's differed from the RPA's by 2 and 4% of it (root mean squares).", "lab_check": "No energy or level of this defect in an amorphous film was compared with a measurement, so those and their trends with composition are unchecked. We found no sound measured energy of a peroxide of In, Ga or Zn. In crystals, the enthalpies of making Li₂O₂, SrO₂ and BaO₂ from their metals' oxides and O₂ were compared with measured ones, at 298 K and with r²SCAN's harmonic modes. HSE06's were too high by 0.29 eV for each added O (a root mean square; 49% of their size), which misses our bar of 0.2 eV, DD-PBE0's by 49%, HISS's by 41% and r²SCAN's by 27%. HSE06's changes between metals were off by 17% of the measured changes, within our bar of 50%. HSE06's gap of amorphous InGaZnO₄ is 21% under measured ones, and DD-PBE0's and HISS's are 8 to 9% over.", "cell": {"atoms": "In36 Ga12 Zn24 O96", "side_Å": 12.87, "film's_density_g/cm³": 6.19}, "site": "cell 2, site 152, an O that was chosen beside its cell's widest void", "cell's_gap_eV": {"r²SCAN": 1.08, "HSE06": 2.16, "DD-PBE0": 2.94, "HISS": 3.06, "HSE06, relaxed": 2.2}, "calculated_static_permittivity_in_the_correction": 13.9, "charges": [{"charge": "0", "starting_structures": "28, of which 5 shared their charge with a band, or had another spin on the molecule", "it_is": "a triplet O₂ molecule", "bonds": ["O–O at 1.213 Å"], "its_anions": [{"atom": "O", "its_metals_(and_how_many_O_each_has)": "Zn at 2.45 Å (4 O)", "Bader_charge_e": -0.08, "spin": 0.89}, {"atom": "O", "its_metals_(and_how_many_O_each_has)": "none", "Bader_charge_e": -0.07, "spin": 0.89}], "from_the_chosen_site_Å": 2.71, "film's_change": {"furthest_move": "O by 0.35 Å", "bonds_broken": "1 In–O"}, "its_own_atoms'_wavenumbers_cm⁻¹": [1516, 224, 196, 188, 130, 110], "formation_energy_eV": {"r²SCAN": 0.75, "HSE06": 1.2, "DD-PBE0": 1.19, "HISS": 1.13, "HSE06, relaxed": 1.21}, "to_add_for_a_free_energy_eV": {"against": "0.2 bar of O₂", "100 °C": 0.64, "250 °C": 0.88}}, {"charge": "−1", "starting_structures": "14, of which 2 shared their charge with a band, or had another spin on the molecule", "it_is": "a superoxide ion", "bonds": ["O–O at 1.320 Å"], "its_anions": [{"atom": "O", "its_metals_(and_how_many_O_each_has)": "Zn at 2.25 Å (4 O), In at 2.38 Å (4 O)", "Bader_charge_e": -0.41, "spin": 0.45}, {"atom": "O", "its_metals_(and_how_many_O_each_has)": "Zn at 2.25 Å (4 O), In at 2.48 Å (6 O)", "Bader_charge_e": -0.4, "spin": 0.48}], "from_the_chosen_site_Å": 2.87, "film's_change": {"furthest_move": "O by 1.11 Å", "move_over_0.5_Å": "3 O and 1 In", "bonds_broken": "3 In–O", "bonds_made": "2 Ga–O and 1 Zn–O"}, "its_own_atoms'_wavenumbers_cm⁻¹": [1188, 416, 279, 245, 202, 163], "highest_filled_Kohn–Sham_level,_where_it's_over_the_valence_edge_and_lies_at_the_defect,_from_the_conduction_edge_eV": {"r²SCAN": -0.49, "HSE06": -1.66, "DD-PBE0": -2.46, "HISS": -2.68, "HSE06, relaxed": -1.57}, "formation_energy_eV": {"r²SCAN": 0.71, "HSE06": 0.97, "DD-PBE0": 0.62, "HISS": 0.58, "HSE06, relaxed": 0.96}, "of_which_the_images'_correction_in_r²SCAN_eV": 0.04, "to_add_for_a_free_energy_eV": {"against": "0.2 bar of O₂", "100 °C": 0.71}}, {"charge": "−2", "starting_structures": "40", "it_is": "a peroxide ion", "bonds": ["O–O at 1.486 Å"], "its_anions": [{"atom": "O", "its_metals_(and_how_many_O_each_has)": "Ga at 2.03 Å (3 O), In at 2.26 Å (5 O), In at 2.42 Å (5 O)", "Bader_charge_e": -0.75}, {"atom": "O", "its_metals_(and_how_many_O_each_has)": "Zn at 1.97 Å (3 O), Ga at 2.04 Å (5 O)", "Bader_charge_e": -0.69}], "from_the_chosen_site_Å": 4.48, "film's_change": {"furthest_move": "O by 2.89 Å", "move_over_0.5_Å": "7 O, 1 Zn, 1 Ga and 2 In", "bonds_broken": "3 In–O, 3 Ga–O and 2 Zn–O", "bonds_made": "3 In–O, 1 Ga–O and 2 Zn–O"}, "atoms_within_3.5_Å_xyz": "O -0.55 0.40 0.30; O 0.55 -0.40 -0.30; Ga -1.77 0.22 -1.31; Zn 1.89 0.94 -0.84; Ga 1.13 -2.19 0.50; In -0.59 -0.39 2.42; In 0.31 2.58 0.86; O -0.58 0.11 -2.73; O 1.64 -1.09 2.09; O 2.15 1.72 0.91; O -0.63 -2.38 1.56; O -2.45 -1.42 -1.03; O 0.83 2.63 -1.35; O 0.54 -2.96 -1.10; O -0.29 1.69 2.80; O -2.11 1.97 -1.62", "its_own_atoms'_wavenumbers_cm⁻¹": [864, 504, 421, 343, 310, 246], "formation_energy_eV": {"r²SCAN": 0.59, "HSE06": 0.7, "DD-PBE0": -0.01, "HISS": -0.45, "HSE06, relaxed": 0.67}, "of_which_the_images'_correction_in_r²SCAN_eV": 0.25, "to_add_for_a_free_energy_eV": {"against": "0.2 bar of O₂"}}], "between_the_charges'_forms_in_r²SCAN_Å": {"0 and −1": 0.6, "0 and −2": 5.3, "−1 and −2": 5.9}, "levels_from_the_conduction_edge_eV": {"(0/−2)": {"r²SCAN": -0.08, "HSE06": -0.25, "DD-PBE0": -0.6, "HISS": -0.79, "HSE06, relaxed": -0.27}, "(0/−1)": {"r²SCAN": -0.03, "HSE06": -0.23, "DD-PBE0": -0.57, "HISS": -0.56, "HSE06, relaxed": -0.25}, "(−1/−2)": {"r²SCAN": -0.12, "HSE06": -0.26, "DD-PBE0": -0.63, "HISS": -1.03, "HSE06, relaxed": -0.29}}, "correlation_energy_U,_the_second_electron's_level_less_the_first's_eV": {"r²SCAN": -0.09, "HSE06": -0.03, "DD-PBE0": -0.06, "HISS": -0.47, "HSE06, relaxed": -0.04}, "stablest_of_these_charges_at_the_conduction_edge,_before_any_hop": {"r²SCAN": "−2", "HSE06": "−2", "DD-PBE0": "−2", "HISS": "−2", "HSE06, relaxed": "−2"}, "those_methods_agree_on_it": true, "notes": ["At charge −1, the film doesn't go back once the defect is undone, but in r²SCAN stays 0.12 eV over where it began."], "note_on_the_runs": "A run of rough relaxations has up to four, with the time of all and the steps of the longest.", "run_times": ["rough r²SCAN relaxations of a search, in our DFT code, 8 runs (168 to 170 atoms): 39 to 2,105 s each on 8 vCPUs (AMD EPYC, Intel Xeon).", "rough r²SCAN relaxations of a search, in our DFT code, 30 runs (168 to 170 atoms): 193 to 2,629 s each on 4 vCPUs (AMD EPYC, Intel Xeon).", "relaxations with a learned potential, and not DFT, 2 runs (170 atoms): 7 s each on one shared H100.", "r²SCAN relaxation and single point, in our DFT code (170 atoms): 645 s on 16 vCPUs (Intel Xeon).", "single points in HSE06, DD-PBE0, HISS, with the search for lower states, in our DFT code, 3 runs (170 atoms): 41 to 258 s each on one H100.", "HSE06 relaxation and single point, in our DFT code, 3 runs (170 atoms): 41 to 94 s each on one H100.", "r²SCAN force constants by finite differences, in our DFT code, 4 runs (168 to 170 atoms): 725 to 3,487 s each on 8 vCPUs (AMD EPYC, Intel Xeon).", "r²SCAN relaxation and single point, in our DFT code, 5 runs (168 to 170 atoms): 182 to 392 s each on 8 vCPUs (AMD EPYC, Intel Xeon).", "the molecule O₂ in each method, in our DFT code (2 atoms): 46 s on one H200.", "single points in HSE06, DD-PBE0, HISS, with the search for lower states, in our DFT code (168 atoms): 58 s on one H200.", "HSE06 relaxation and single point, in our DFT code (168 atoms): 33 s on one H200.", "single points in r²SCAN, HSE06, DD-PBE0, HISS, with the search for lower states, in our DFT code (168 atoms): 122 s on one H200.", "single points in HSE06, with the search for lower states, in our DFT code (168 atoms): 47 s on one H200."]}